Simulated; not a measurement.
{"formula": "La6Pt2AsSe3", "space_group": "C2/m", "property": "plasma frequency and Fermi velocity", "method": {"name": "r²SCAN+rVV10", "program": "The DFT code and BoltzTraP2 26.3.1", "known_error": "In our tests on 28 metals, its plasma frequencies missed the measured ones by 13% in the median and were mostly too high, most of all in the magnets Fe and FeSn, at 1.7 and 2.6 times the measured."}, "notes": ["BoltzTraP2 interpolated the bands from 1352 irreducible k-points. The sums over the Fermi surface are at 300 K, without spin–orbit coupling. The plasma frequency is Drude's, unscreened. All electrons are taken to have one mean free path λ, which isn't calculated. Correlations that make electrons heavier are left out."], "structure": {"cell": {"a": 19.009, "b": 4.24, "c": 8.792, "beta": 105.5}, "sites": [["La", "4i", 0.1667, 0, 0.0995], ["La", "4i", 0.171, 0, 0.5766], ["La", "4i", 0.4949, 0, 0.7517], ["Pt", "4i", 0.3319, 0, 0.6629], ["As", "2a", 0, 0, 0], ["Se", "2c", 0, 0, 0.5], ["Se", "4i", 0.3379, 0, 0.1616]], "relaxed_in": "r²SCAN+rVV10", "starting_structure": "a calculated one from the Alexandria database"}, "values": {"plasma_frequency_eV": 1.6, "rms_fermi_velocity_1e5_m_per_s": 2.01, "resistivity_times_mean_free_path_1e-16_ohm_m2": 42.9, "lowest_plasma_frequency_eV": 1.21, "highest_plasma_frequency_eV": 1.99, "resistivity_times_mean_free_path_along_best_axis_1e-16_ohm_m2": 30.8, "resistivity_times_mean_free_path_along_worst_axis_1e-16_ohm_m2": 65.6}, "ground_state": {"method": "r²SCAN+rVV10", "program": "dft", "energy_above_hull_meV_per_atom": 64, "magnetic_order": "none"}, "notes_on_the_results": {"notes": ["The plasma frequency is 1.99 eV along b, 1.51 at 13° from the normal to the ab plane and 1.21 at 13° from a, with a root mean square of 1.60. On their own k-mesh, these sums have 0.69 states per eV and atom at the Fermi level.", "The resistivity times λ is 30.8 × 10⁻¹⁶ Ω m² along b, 45.1 at 18° from the normal to the ab plane and 65.6 at 18° from a, with a harmonic mean of 42.9."]}, "run_times": {"this_property": ["r²SCAN+rVV10 single point with band energies, 8 runs (12 atoms, 135 k-points): from 13 s (bands at 69 k-points) to 54 s (bands at 320 k-points) on 16 vCPUs (AMD EPYC), summing to 5.0 min.", "BoltzTraP2, band interpolation and Boltzmann transport, 4 runs (12 atoms, 6 bands): from 3 s (69 irreducible k-points) to 11 s (1,352 irreducible k-points) on 4 vCPUs (AMD EPYC), summing to 22 s.", "Together these used 81 vCPU-minutes."]}}